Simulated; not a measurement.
{"material": "Y₂C on AlGaN₂(0001)", "family": "contacts to nitride semiconductors", "design": {"semiconductor": "AlGaN2", "face": "(0001)", "contact": "Y2C"}, "name": "Y₂C on AlGaN₂(0001)", "semiconductor": "AlGaN2", "semiconductor_face": "(0001)", "contact": "Y2C", "contact_structure": "relaxed from COD 1531888", "contact_space_group": "R-3m", "spin": "none, so any magnetic order is left out", "terminating_element": null, "segregated_element": null, "method": "Periodic cells of alternating semiconductor and contact, each with two interfaces and its own orientation of the contact, which takes the strain. The learned potential PET-MAD chose each cell's endings and arrangement. Our DFT code then relaxed all but the semiconductor's middle in r²SCAN (PAW, 480 eV). A barrier joins r²SCAN's Fermi level to the bulk's HSE06 band edges through the electrostatic potential in that middle, with spin–orbit coupling in the valence edge. It is the named face's, and the interface energy is the mean of that face's and the opposite one's. The interface energy is against the bulk semiconductor and the strained contact, whose strain energy is the learned potential's, at the chemical potentials given, which are in the middle of any range that is left free, and against the pure element for any added atoms. That with no reservoir has each cell at the potentials that favour it least, of those that the two crystals allow with the difference between the two mixed elements held as given. A relaxation has settled once its forces are under 0.12 eV/Å and the next step promises under 0.03 eV, or once they are under 0.35 eV/Å and two steps have gained under 0.03 eV.", "check_against_measurements": {"summary": "This method failed its comparison with measurements on such contacts. Against published electron barriers of 13 contacts on GaN and AlN, it was 1.16 eV off (root mean square), though studies of n-type and p-type layers differ by more than that among themselves. Within one study, the difference between two contacts was 1.00 eV off, which is worse than the 0.42 eV of predicting none. AlGaN₂, BN, most compounds and interface energies are unchecked. That comparison came before the search was made to favour stoichiometric faces, and a rerun of most of its cases was still worse than predicting none. The calculated gaps of GaN and AlN are 3.15 and 5.61 eV, against a measured 3.43 (Liu et al., MRS Proceedings) and 6.02 (Physical Review B 82, 075208, 2010). So these values are this method's, and aren't known to be a real contact's.", "properties": {}}, "notes": ["across this face the ordered alloy is a stack of pure planes, and each face is tried with only three of its four endings, so which parent compound's layer the contact meets, and a surplus of up to a plane, needn't be a preference", "on this polar face the barrier is rough, as the potential's slope in the semiconductor's middle is followed in a straight line to the face", "every interface is clean and at 0 K; the search lets the outer 3 to 4 Å of each crystal mix, which for a reactive metal can take up most or all of the contact, as that may be only 11 Å thick", "the search is short and can miss the lowest arrangement, and the barriers have no image lowering or band bending", "the k-mesh is shifted to leave out the zone's centre, so states at a band's very edge aren't sampled; a negative barrier means that the Fermi level lies in the band, and its size is rough", "VASP supplied the band edges' small steps from the k-mesh to the true extrema, and the spin–orbit shift", "the two mixed elements' chemical potentials differ as the energies of formation of AlN and GaN do, or as nearly as the contact allows", "in choosing the cells, any more or less N than a stoichiometric face has was priced at whichever end of the semiconductor's range of chemical potentials favours it least", "AlGaN₂ is an ordered crystal, which stands for the alloy with equal parts", "the search could add or remove outer atoms, so the element that meets the contact needn't be the one that usually ends this face"], "caution": "Some of these results are doubtful; see the notes after them.", "electron_barrier_eV": 1.55, "hole_barrier_eV": 2.64, "hse06_band_gap_eV": 4.18, "interface_energy_J_per_m2": -1.66, "interface_energy_with_no_reservoir_J_per_m2": -0.49, "values_are": "means over the cells", "cells_without_a_result": 0, "barrier_standard_error_eV": 0.27, "barrier_standard_error_is": "from the 0.27 eV by which such a contact's cells usually scatter", "chemical_potentials_against_the_elements_eV": {"Al": -2.6, "Ga": -0.65, "N": -0.65, "Y": -0.35, "C": -0.71}, "cells": [{"contact_face": "(0001)", "contact_strains_percent": [0.4, 0.4], "area_angstrom2": 34.3, "formula": "C6Al16Ga16N37Y17", "electron_barrier_eV": 1.55, "hole_barrier_eV": 2.64, "interface_energy_J_per_m2": -1.66, "rough_electron_barrier_at_the_opposite_face_eV": 1.41, "k_mesh": [6, 6, 1], "largest_force_eV_per_angstrom": 0.044, "relaxation_settled": true, "thickest_mixed_layer_angstrom": 1.6, "contact_atoms": 23, "contact_atoms_over_3.6_angstrom_from_the_semiconductors": 10, "structure_from_the_learned_potential": {"lattice_angstrom": [[6.291, 0.0, 0.0], [-3.145, 5.448, 0.0], [-0.19, 0.739, 38.117]], "species": ["N", "N", "Y", "Y", "N", "N", "N", "N", "Ga", "Ga", "Ga", "Ga", "N", "N", "N", "N", "Al", "Al", "Al", "Al", "N", "N", "N", "N", "Ga", "Ga", "Ga", "Ga", "N", "N", "N", "N", "Al", "Al", "Al", "Al", "N", "N", "N", "N", "Ga", "Ga", "Ga", "Ga", "N", "N", "N", "N", "Al", "Al", "Al", "Al", "N", "N", "N", "N", "Ga", "Ga", "Ga", "Ga", "Al", "Al", "Al", "N", "N", "N", "N", "Al", "N", "Y", "Y", "Y", "N", "N", "Y", "Y", "Y", "C", "C", "C", "Y", "Y", "Y", "Y", "Y", "Y", "C", "C", "C", "Y", "Y", "Y"], "cartesian_positions_angstrom": [[4.296, 2.566, -13.84], [1.596, 4.635, -13.777], [4.663, 0.873, -12.195], [2.958, 3.522, -12.204], [3.107, 5.411, -10.697], [4.666, 2.698, -10.593], [3.197, 0.048, -10.555], [1.608, 2.727, -10.524], [-1.522, 4.564, -9.949], [0.032, 1.836, -9.909], [1.532, 4.519, -9.774], [3.118, 1.797, -9.737], [-1.57, 4.546, -7.963], [0.0, 1.81, -7.945], [1.572, 4.539, -7.869], [3.142, 1.814, -7.84], [-1.564, 2.734, -7.328], [-3.133, 5.449, -7.326], [1.562, 2.718, -7.292], [-0.011, 5.441, -7.294], [0.003, 0.002, -5.442], [-1.568, 2.729, -5.443], [3.141, -0.004, -5.423], [1.565, 2.723, -5.423], [1.574, 4.542, -4.755], [3.147, 1.818, -4.759], [-1.576, 4.539, -4.75], [-0.004, 1.815, -4.752], [1.573, 4.54, -2.798], [3.145, 1.816, -2.798], [-1.573, 4.54, -2.798], [0.0, 1.816, -2.798], [0.0, 0.0, -2.226], [-1.573, 2.724, -2.226], [3.145, 0.0, -2.226], [1.573, 2.724, -2.226], [0.0, 0.0, -0.334], [-1.573, 2.724, -0.334], [3.145, 0.0, -0.334], [1.573, 2.724, -0.334], [1.573, 4.54, 0.334], [3.145, 1.816, 0.334], [-1.573, 4.54, 0.334], [0.0, 1.816, 0.334], [1.573, 4.54, 2.3], [3.145, 1.816, 2.3], [-1.573, 4.54, 2.3], [0.0, 1.816, 2.3], [0.0, 0.0, 2.872], [-1.573, 2.724, 2.872], [3.145, 0.0, 2.872], [1.573, 2.724, 2.872], [-0.004, -0.003, 4.777], [-1.561, 2.723, 4.783], [3.141, -0.006, 4.778], [1.565, 2.737, 4.781], [1.573, 4.553, 5.44], [3.141, 1.818, 5.375], [-1.583, 4.543, 5.422], [0.012, 1.803, 5.428], [4.729, 2.686, 7.872], [-0.05, 5.474, 7.958], [1.591, 2.75, 7.976], [-1.596, 4.522, 7.418], [0.026, 1.788, 7.442], [3.139, 1.826, 7.342], [1.558, 4.571, 7.446], [0.001, -0.019, 8.107], [0.042, -0.125, 9.955], [1.179, 5.084, 10.889], [-2.149, 3.652, 10.978], [1.222, 1.493, 10.92], [2.177, 3.456, 12.302], [-0.988, 5.26, 12.293], [-2.997, 5.141, 13.837], [3.072, 1.629, 13.784], [0.156, 3.578, 13.788], [1.152, 1.627, 15.283], [-2.033, 3.468, 15.277], [1.116, 5.241, 15.28], [2.172, 3.437, 16.563], [-0.964, 5.262, 16.566], [-0.972, 1.634, 16.471], [1.142, 1.647, 20.26], [-1.97, 3.443, 20.153], [1.135, 5.242, 20.157], [2.215, 3.464, 21.387], [-0.93, 5.233, 21.496], [-0.974, 1.625, 21.389], [-3.128, 5.122, 22.842], [3.408, 1.637, 22.853], [-0.042, 3.688, 23.088]]}, "structure_relaxed_in_r2scan": {"lattice_angstrom": [[6.291, 0.0, 0.0], [-3.145, 5.448, 0.0], [-0.142, 0.668, 38.098]], "species": ["N", "N", "Y", "Y", "N", "N", "N", "N", "Ga", "Ga", "Ga", "Ga", "N", "N", "N", "N", "Al", "Al", "Al", "Al", "N", "N", "N", "N", "Ga", "Ga", "Ga", "Ga", "N", "N", "N", "N", "Al", "Al", "Al", "Al", "N", "N", "N", "N", "Ga", "Ga", "Ga", "Ga", "N", "N", "N", "N", "Al", "Al", "Al", "Al", "N", "N", "N", "N", "Ga", "Ga", "Ga", "Ga", "Al", "Al", "Al", "N", "N", "N", "N", "Al", "N", "Y", "Y", "Y", "N", "N", "Y", "Y", "Y", "C", "C", "C", "Y", "Y", "Y", "Y", "Y", "Y", "C", "C", "C", "Y", "Y", "Y"], "cartesian_positions_angstrom": [[4.299, 2.571, -13.825], [1.585, 4.626, -13.77], [4.667, 0.874, -12.241], [2.919, 3.502, -12.25], [3.097, 5.409, -10.662], [4.662, 2.694, -10.57], [3.197, 0.044, -10.532], [1.606, 2.728, -10.494], [-1.528, 4.56, -9.971], [0.026, 1.832, -9.919], [1.533, 4.522, -9.775], [3.12, 1.795, -9.742], [-1.571, 4.546, -7.948], [-0.0, 1.81, -7.929], [1.573, 4.54, -7.847], [3.143, 1.815, -7.822], [-1.564, 2.734, -7.335], [-3.132, 5.449, -7.33], [1.562, 2.717, -7.3], [-0.012, 5.441, -7.302], [0.005, 0.001, -5.432], [-1.567, 2.728, -5.434], [3.142, -0.004, -5.414], [1.567, 2.722, -5.414], [1.575, 4.541, -4.761], [3.148, 1.818, -4.765], [-1.574, 4.538, -4.755], [-0.003, 1.814, -4.756], [1.573, 4.54, -2.798], [3.145, 1.816, -2.798], [-1.573, 4.54, -2.798], [0.0, 1.816, -2.798], [0.0, 0.0, -2.226], [-1.573, 2.724, -2.226], [3.145, 0.0, -2.226], [1.573, 2.724, -2.226], [0.0, 0.0, -0.334], [-1.573, 2.724, -0.334], [3.145, 0.0, -0.334], [1.573, 2.724, -0.334], [1.573, 4.54, 0.334], [3.145, 1.816, 0.334], [-1.573, 4.54, 0.334], [0.0, 1.816, 0.334], [1.573, 4.54, 2.3], [3.145, 1.816, 2.3], [-1.573, 4.54, 2.3], [0.0, 1.816, 2.3], [0.0, 0.0, 2.872], [-1.573, 2.724, 2.872], [3.145, 0.0, 2.872], [1.573, 2.724, 2.872], [-0.005, -0.005, 4.761], [-1.564, 2.723, 4.771], [3.14, 0.003, 4.766], [1.562, 2.741, 4.764], [1.568, 4.555, 5.455], [3.132, 1.825, 5.406], [-1.58, 4.546, 5.426], [0.014, 1.801, 5.429], [4.742, 2.697, 7.838], [-0.039, 5.484, 8.009], [1.555, 2.773, 8.036], [-1.585, 4.532, 7.399], [0.023, 1.786, 7.403], [3.125, 1.847, 7.358], [1.558, 4.581, 7.426], [0.005, -0.018, 8.096], [0.087, -0.149, 9.964], [1.257, 4.98, 10.948], [-2.079, 3.606, 11.015], [1.29, 1.418, 11.004], [2.258, 3.371, 12.329], [-0.921, 5.168, 12.334], [-2.952, 5.092, 13.922], [3.192, 1.545, 13.865], [0.198, 3.458, 13.868], [1.2, 1.549, 15.315], [-1.961, 3.376, 15.334], [1.189, 5.175, 15.32], [2.237, 3.363, 16.607], [-0.902, 5.182, 16.607], [-0.904, 1.555, 16.546], [1.17, 1.615, 20.242], [-1.934, 3.412, 20.143], [1.169, 5.206, 20.143], [2.251, 3.42, 21.372], [-0.893, 5.196, 21.478], [-0.929, 1.584, 21.381], [-3.089, 5.12, 22.803], [3.407, 1.611, 22.808], [0.004, 3.626, 23.08]]}}], "notes_on_the_results": {"notes": ["in cell 1 the two interfaces together hold much more N than the semiconductor's formula gives, as the search could add and remove atoms; a real contact with less N to draw on could have another barrier", "in its cell the two crystals have mixed, so the interface isn't abrupt: the barrier there is that of the mixed layer found, and not of the contact's own crystal and face, and the interface energy includes the heat of that reaction, as far as this thin cell and short search let it go", "the search could add or remove atoms at the chemical potentials given, as if from a reservoir, and the interface energy includes what that gained; had the two crystals been their only source, with pure elements left over or the alloy's proportions shifted, the same cells would give −0.49 J/m², or less if those elements reacted in turn"]}, "run_times": ["structure search with the learned potential PET-MAD (92 atoms): 398 s on 16 vCPUs (AMD EPYC).", "r²SCAN relaxation in our DFT code (92 atoms): 235 s on 16 vCPUs (AMD EPYC).", "r²SCAN single point in our DFT code (92 atoms): 149 s on 16 vCPUs (AMD EPYC)."]}